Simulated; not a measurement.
{"formula": "Cs2TlCd2Br7", "space_group": "I4/mmm", "property": "band gap", "method": {"name": "HSE06, without phonons or spin–orbit coupling, but for the values that name the coupling", "program": "dft", "known_error": "In our tests on 31 oxides and halides of Zn, Cd, Ga, In, Ge, Sn or Sb, HSE06's gap was nearly always narrower than the measured one, by 0.55 eV on average."}, "notes": ["The change that spin–orbit coupling makes to the gap is from HSE06 made self-consistent with it.", "In our tests on five halides of Tl or Pb, HSE06's gap with the coupling was 0.4 to 1.0 eV narrower than the measured one.", "Coordinates of k are in the reciprocal axes of the conventional cell."], "structure": {"cell": {"a": 5.463, "c": 28.105}, "sites": [["Cs", "4e", 0, 0, 0.1781], ["Tl", "2a", 0, 0, 0], ["Cd", "4e", 0, 0, 0.4016], ["Br", "2b", 0, 0, 0.5], ["Br", "4e", 0, 0, 0.3055], ["Br", "8g", 0, 0.5, 0.0896]], "relaxed_in": "r²SCAN+rVV10", "starting_structure": "a calculated one from the Alexandria database"}, "values": {"band_gap_eV": 2.71, "gap_type": "indirect", "valence_top_at": "zone-boundary point k = (0.5, 0, 0.5)", "conduction_bottom_at": "Γ", "least_direct_gap_eV": 3.26, "least_direct_gap_at": "Γ", "band_gap_with_spin_orbit_eV": 2.64, "least_direct_gap_with_spin_orbit_eV": 3.09}, "ground_state": {"method": "r²SCAN+rVV10", "program": "dft", "energy_above_hull_meV_per_atom": 43, "band_gap_eV": 2.15, "band_gap_with_spin_orbit_eV": 2.08, "magnetic_order": "none"}, "run_times": {"this_property": ["HSE06 single point with band energies, 2 runs (12 atoms): 17 s (9 k-points, bands at 2 k-points) and 24 s (25 k-points, bands at 5 k-points) on 16 vCPUs (Intel Xeon).", "HSE06+SOC single point with band energies (12 atoms, 9 k-points, bands at 2 k-points): 1.9 min on 16 vCPUs (Intel Xeon).", "Together these used 41 vCPU-minutes."]}}